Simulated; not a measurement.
{"formula": "Na2ZrMo3O12", "space_group": "C2/c", "property": "refractive index and optical absorption", "method": {"name": "r²SCAN by independent particles, moved to HSE06's gap, without excitons, local fields, phonons or spin–orbit coupling", "program": "dft", "known_error": "In our tests on 54 crystals with direct gaps over 1.2 eV, it missed the refractive index measured below the gap by 3% on average, while Abbe numbers were about a quarter too high, and absorption near the edge was often only half the measured."}, "notes": ["The onsets share the error of HSE06's gap. In our tests on 35 oxides of early transition metals to which it gave over 4 eV, HSE06's gap was always wider than the measured one, mostly an edge of absorption, by 1.0 eV on average.", "The remaining notes are on the crystal's structure and ground state.", "A real form can lie above another if it is made at high pressure or temperature. DFT can also misrank two forms, as r²SCAN puts rutile above anatase, and hcp Co above bcc.", "In a wide-gap oxide of Ti, V, Nb, Ta, Mo or W, the gap in r²SCAN is typically 0 to 15% below the measured edge of absorption, by our tests."], "caution": "The crystal's structure or ground state is in some doubt; see the notes after the results.", "values": {"refractive_index_at_long_wavelengths": 2.12, "electronic_permittivity": 4.51, "refractive_index_at_589_nm": 2.19, "refractive_index_at_589_nm_by_polarisation": {"along b": 2.14, "at 38° from a": 2.2, "at 24° from c": 2.23}, "birefringence_at_long_wavelengths": 0.079, "birefringence_at_589_nm": 0.087, "abbe_number": 24, "onset_of_direct_absorption_at_1_per_μm_eV": 4.25, "onset_above_band_gap_eV": 0.07, "onset_of_direct_absorption_at_10_per_μm_eV": 4.68, "direct_absorption_at_589_nm_per_μm": 0, "efficiency_of_an_ideal_solar_cell_0.5_μm_thick_by_direct_absorption_percent": 0.0}, "structure": {"cell": {"a": 16.334, "b": 11.291, "c": 5.014, "beta": 103.75}, "sites": [["Na", "8f", 0.1625, 0.12, 0.4069], ["Zr", "4e", 0, 0.3742, 0.25], ["Mo", "4e", 0, 0.8562, 0.25], ["Mo", "8f", 0.1633, 0.3933, 0.8946], ["O", "8f", 0.0492, 0.23, 0.5222], ["O", "8f", 0.0731, 0.4619, 0.624], ["O", "8f", 0.0785, 0.0561, 0.9462], ["O", "8f", 0.103, 0.3092, 0.0869], ["O", "8f", 0.2184, 0.2958, 0.7441], ["O", "8f", 0.2323, 0.4705, 0.1628]], "relaxed_in": "r²SCAN", "starting_structure": "a measured one from the Crystallography Open Database"}, "ground_state": {"method": "r²SCAN", "program": "dft", "energy_above_hull_meV_per_atom": 7, "magnetic_order": "none"}, "notes_on_the_results": {"notes": ["Every transition is moved up by 1.03 eV, which makes the least direct gap 4.25 eV, as in HSE06. The band gap in HSE06 is 4.18 eV, and without phonons nothing is absorbed between the two.", "The transition across r²SCAN's least direct gap, at Γ, is weak: its Kane energy 2|p|²/m is 0.01 eV, as a mean over polarisations. That is summed over the 2 transitions within about 0.03 eV of the lowest. The first transition at that point whose mean Kane energy is 1 eV or more lies 0.65 eV higher.", "Some polarisation reaches 1 per μm at 4.25 eV, and at 4.48 eV all of them do, a spread of 0.23 eV. The first polarisation lies along b and the last perpendicular to the ab plane, 90° apart.", "Up to 11 eV, the mean ε₂, smoothed by 0.1 eV, has peaks of 6.2 at 5.9 eV, 4.9 at 7.1 eV and 6.4 at 9.9 eV.", "The remaining notes are on the crystal's structure and ground state.", "The crystal lies 7 meV per atom above another structure of this formula, one built by analogy with a form of Na₂ThMo₃O₁₂, in space group C2/c too but with its atoms arranged differently."]}, "run_times": {"this_property": ["HSE06 single point with band energies (36 atoms, 12 k-points, bands at 6 k-points): 35 s on 16 vCPUs (AMD EPYC).", "r²SCAN single point with independent-particle optics (36 atoms, 40 k-points, 20-point k-mesh for the optics, 284 bands, k·p interpolation between the k-points): 52 s on 16 vCPUs (AMD EPYC).", "r²SCAN single point with independent-particle optics (36 atoms, 40 k-points, 1 k-point for the optics, 95 empty bands): 17 s on 16 vCPUs (AMD EPYC).", "Together these used 28 vCPU-minutes."]}}